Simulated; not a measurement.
{"formula": "Rb2YUTe4", "space_group": "P2/m", "property": "altermagnetism and spin splitting", "method": {"name": "r²SCAN+rVV10", "program": "dft", "known_error": "Its classing of a given order agreed with a second analysis for all 137 antiferromagnets in our tests, so it is as sure as the calculated order and structure."}, "notes": ["The values leave out spin–orbit coupling.", "The remaining notes are on the crystal's structure and ground state.", "A partly filled 5f shell has several states in r²SCAN, and a calculation can end in one that is up to 0.1 eV per atom above the lowest, with another gap and another ranking of the magnetic orders.", "The moments on uranium are the spins alone, without the orbital moment, which opposes the spin and is usually as large or larger. The real moments on uranium, and their order, may be quite different, or they may vanish.", "The ground state's two gaps alone don't show whether spin–orbit coupling has inverted the bands.", "With spin–orbit coupling a gap in r²SCAN+rVV10 is usually too narrow, unless the bands are inverted, so it needn't be nearer the real one than the gap without.", "r²SCAN+rVV10 can choose the wrong magnetic order, or give one to a crystal that really has none."], "caution": "The crystal's structure or ground state is in some doubt; see the notes after the results.", "structure": {"cell": {"a": 7.903, "b": 4.557, "c": 8.835, "beta": 107.29}, "sites": [["Rb", "1a", 0, 0, 0], ["Rb", "1e", 0.5, 0.5, 0], ["Y", "1f", 0, 0.5, 0.5], ["U", "1g", 0.5, 0, 0.5], ["Te", "2m", 0.2281, 0, 0.7033], ["Te", "2n", 0.2577, 0.5, 0.2936]], "relaxed_in": "r²SCAN+rVV10", "starting_structure": "a calculated one from the Alexandria database"}, "values": {"is_altermagnet": false, "largest_spin_moment_within_a_sphere_μB": 2.82}, "ground_state": {"method": "r²SCAN+rVV10", "program": "dft", "energy_above_hull_meV_per_atom": 3, "magnetic_order": "antiferromagnetic"}, "notes_on_the_results": {"notes": ["In the calculated order, spins are parallel out to 4.56 Å, and opposed in all of the U–U pairs at 7.90 Å and in all at 8.84 Å. The real crystal's pattern can be another.", "It isn't an altermagnet, since a translation takes one spin's atoms to the other's, which makes the two spins' bands the same at every k-point. None of the orders that were searched is one.", "The remaining notes are on the crystal's structure and ground state.", "In r²SCAN+rVV10, a gap as narrow as this crystal's is often half the real one, or less."]}}